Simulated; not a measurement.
{"material": "amorphous SiO₂/largely crystalline HfO₂ with an oxide layer of 75% Te and 25% La", "family": "dipole layers between amorphous silica and largely crystalline hafnia", "design": {"dopant": "Te", "codopant": "La", "share": 25}, "added_cations_1e14_per_cm2": {"La": 1.81, "Te": 5.44}, "method": "Learned potentials made this structure. NEP89 quenched the two films, and PET-MAD relaxed them, and then, with every mass set to 25 u, melted the middle of the stack at 5000 K, held it at 3200 K for 4.5 ps, cooled it to 1400 K in 9 ps and then to 100 K, and relaxed it. r²SCAN at 500 eV (PAW, Γ point, dipole correction) then relaxed it for up to 12 steps, towards 0.12 eV/Å. Atoms tagged 0 stayed where the potentials put them, and those tagged 2 moved as one body. The undoped stacks' and crystalline oxides' values were calculated beforehand in the DFT code, with the same PAW files. A threshold shift is the vacuum step of a blank, which is the same stack with a layer of HfO₂, less this stack's.", "check_against_measurements": "This method missed its check: for six elements, differences between mean shifts were 0.32 V off, where 0.25 was allowed and predicting no change gives 0.44. That supports a large change's direction, and not its size. The other quantities are unchecked. No measured shift was compared for Te.", "limits": "There is no silicon channel, gate metal or fixed charge, and the layer was put at the interface by hand. The potentials have no explicit long-range electrostatics. PET-MAD's energies favour large dipoles more than r²SCAN's do, so it probably exaggerates differences between layers. The slab's free faces can set its gap. The melt's height is fixed by an assumed volume for each oxide, which the added thickness mostly repeats.", "note": "This is one small glass. Its step scatters from glass to glass by 0.6 to 1.2 V, depending on the layer, so only the mean of many is a prediction. A state's shares are as the DFT code divides it among the atoms, and another division would give other shares.", "zero_of_the_shifts": "The blank only adds HfO₂ to HfO₂, which should shift nothing, yet its vacuum step lies 0.26 ± 0.05 V from that of the stack with no layer, for an unknown cause. So the zero of these shifts is unsure by about that much, and those from the blank were mostly more negative than the measured ones.", "threshold_shift_of_all_cells_V": {"mean": -0.716, "standard_error": 0.081, "cells": 128, "mean_from_the_stack_with_no_layer": -0.451}, "r2SCAN": {"vacuum_step_hafnia_less_silica_eV": -1.549, "slab_gap_eV": 3.671, "highest_filled_state_shares": {"Si": 0.01, "O": 0.74, "Hf": 0.02, "Te": 0.21, "La": 0.02}, "lowest_empty_state_shares": {"Si": 0.01, "O": 0.42, "Hf": 0.02, "Te": 0.54, "La": 0.01}, "threshold_shift_V": -0.056, "largest_force_left_eV_per_angstrom": 0.103, "dopants": {"La": {"effective_coordination_number": 4.48, "oxygen_bond_angstrom": 2.351, "share_of_its_oxygens_on_Si": 0.7, "share_of_its_oxygens_on_Hf": 0.2}, "Te": {"effective_coordination_number": 3.24, "oxygen_bond_angstrom": 1.921, "share_of_its_oxygens_on_Si": 0.37, "share_of_its_oxygens_on_Hf": 0.42}}, "Si_O_Si_bridges": 41, "oxygens_on_one_Si": 14, "O_O_bonds": 0}, "structure_from_the_learned_potentials": {"cell_angstrom": [10.5, 10.5, 30.0], "elements": "Si Si O O Si O O Si O Si Si Si O O O O Si Si O O O O Si O O O O O Si O Si O O O O O Si O Si O Si O O O O O O O O O Si O Si Si Si Si O Si O O O O O Si Si O O O O O O Si O Hf O Hf O O O O O O O O O Hf O Hf Hf O O O O O O Hf Hf O Hf Hf O O O O O O Hf Hf O Hf Hf Hf O O Hf O Hf O O Hf O Hf O O Hf Hf O Hf O O O O O O Hf O O O O Hf O Hf O O Te O O O Te O O La O Te Te La O O Te O O Te O O O O O", "tags": "01100001000110100010110101011010010101101011100000010111000111101101010122212111112121121221121211112112222111212221222222221211222111221122111111111111111111111111111", "positions_angstrom": [[4.136, 7.156, 6.348], [7.451, 2.17, 12.751], [7.801, 2.847, 11.324], [8.192, 3.64, 8.666], [0.783, 10.255, 6.0], [3.46, 0.611, 9.032], [5.888, 6.121, 8.566], [4.018, 6.557, 11.663], [10.328, 5.417, 7.944], [1.398, 2.364, 6.493], [1.23, 7.497, 5.919], [0.117, 5.82, 15.864], [7.815, 7.436, 11.68], [1.045, 3.868, 6.069], [2.567, 2.88, 10.032], [9.166, 0.664, 8.865], [3.33, 0.616, 7.424], [4.938, 7.411, 8.963], [1.348, 4.705, 12.089], [4.761, 0.127, 6.885], [2.042, 2.638, 15.657], [2.67, 5.625, 19.151], [5.347, 4.935, 7.544], [3.49, 0.891, 11.558], [4.253, 4.158, 8.453], [3.03, 4.939, 14.406], [7.31, 9.97, 7.1], [1.283, 6.328, 9.896], [9.042, 6.798, 10.923], [4.71, 5.647, 6.228], [8.689, 3.653, 10.211], [0.608, 2.029, 7.874], [0.932, 1.259, 5.364], [1.076, 0.738, 10.168], [3.703, 7.352, 7.906], [3.748, 5.171, 10.849], [5.804, 9.42, 7.169], [4.99, 2.945, 10.81], [8.574, 7.979, 15.91], [8.168, 1.87, 6.719], [10.468, 1.555, 9.28], [9.794, 10.191, 6.596], [0.732, 0.503, 13.957], [6.002, 1.417, 12.63], [2.53, 7.057, 12.126], [0.265, 6.257, 5.475], [1.03, 7.616, 7.548], [5.348, 8.243, 6.101], [2.071, 10.156, 7.018], [5.714, 8.797, 8.672], [7.937, 3.423, 7.092], [10.082, 2.832, 10.188], [8.584, 0.428, 7.343], [2.622, 1.253, 10.235], [3.887, 3.836, 9.993], [1.269, 6.223, 11.534], [6.418, 3.913, 6.916], [10.377, 4.962, 6.382], [2.784, 7.264, 5.491], [4.544, 7.549, 10.502], [10.345, 6.925, 11.937], [8.792, 5.17, 10.758], [10.434, 4.66, 16.995], [0.256, 6.779, 8.713], [4.576, 2.017, 12.087], [1.097, 6.989, 16.412], [2.973, 2.084, 6.795], [9.465, 7.421, 9.461], [0.846, 8.879, 5.148], [9.256, 6.581, 15.346], [8.918, 4.305, 6.137], [6.719, 3.438, 15.381], [3.462, 0.358, 24.788], [10.081, 7.355, 23.324], [5.948, 2.106, 23.024], [6.459, 5.489, 20.872], [5.945, 5.605, 23.031], [5.171, 7.337, 21.262], [5.308, 8.99, 19.361], [5.229, 5.592, 19.288], [5.212, 2.198, 19.331], [2.514, 0.56, 20.741], [0.696, 9.104, 23.032], [2.792, 9.126, 19.285], [0.694, 5.606, 23.037], [1.353, 9.201, 20.838], [7.804, 3.951, 16.455], [2.168, 2.106, 24.416], [4.086, 0.422, 19.426], [8.71, 3.854, 24.793], [8.671, 2.111, 22.828], [7.382, 3.415, 13.841], [10.327, 7.601, 21.241], [3.424, 2.113, 22.832], [5.895, 2.144, 15.687], [10.081, 3.856, 23.321], [1.062, 2.125, 20.786], [1.616, 10.373, 16.768], [1.242, 5.477, 20.687], [3.88, 3.86, 19.239], [5.946, 9.105, 23.029], [0.027, 0.324, 21.211], [0.031, 3.844, 21.301], [3.422, 9.104, 22.835], [3.459, 3.855, 24.79], [8.668, 5.605, 22.836], [2.167, 5.604, 24.421], [9.343, 7.47, 19.469], [4.382, 10.479, 17.449], [6.532, 8.92, 20.883], [2.167, 9.104, 24.419], [6.595, 2.294, 20.763], [8.71, 0.358, 24.783], [8.708, 7.355, 24.794], [7.416, 9.104, 24.417], [10.312, 5.785, 19.348], [10.084, 0.356, 23.316], [6.269, 3.854, 24.842], [3.419, 5.605, 22.834], [7.418, 2.106, 24.413], [3.458, 7.355, 24.789], [4.834, 0.356, 23.318], [6.271, 0.357, 24.842], [1.019, 3.854, 24.848], [3.85, 7.257, 19.583], [7.416, 5.604, 24.419], [4.762, 9.399, 15.156], [1.251, 1.764, 17.217], [1.021, 0.356, 24.842], [1.018, 7.358, 24.852], [6.268, 7.356, 24.845], [0.293, 2.414, 18.959], [8.165, 9.461, 19.788], [0.395, 8.78, 18.997], [4.83, 3.855, 23.317], [8.67, 9.102, 22.834], [7.606, 3.972, 20.476], [3.954, 4.142, 17.128], [0.696, 2.107, 23.029], [4.831, 7.353, 23.318], [3.836, 2.665, 13.357], [1.791, 8.57, 17.502], [7.885, 1.586, 19.268], [2.869, 1.987, 18.464], [1.685, 3.678, 13.777], [8.718, 7.965, 17.515], [9.375, 9.312, 15.296], [0.461, 4.975, 14.529], [4.109, 5.486, 15.87], [8.541, 1.109, 13.321], [2.429, 3.671, 20.616], [7.146, 6.269, 13.504], [5.786, 4.816, 15.164], [8.531, 0.099, 18.274], [9.758, 10.086, 13.521], [3.972, 1.108, 15.262], [7.049, 10.35, 17.156], [5.601, 0.333, 21.128], [9.139, 3.529, 17.869], [5.048, 6.427, 12.863], [3.644, 7.677, 17.474], [5.446, 8.961, 16.837], [5.134, 3.833, 21.214], [2.313, 7.313, 20.958], [7.585, 7.112, 20.43], [7.11, 7.864, 15.262], [9.676, 2.061, 16.778]]}, "structure_after_r2SCAN": {"cell_angstrom": [10.5, 10.5, 30.0], "elements": "Si Si O O Si O O Si O Si Si Si O O O O Si Si O O O O Si O O O O O Si O Si O O O O O Si O Si O Si O O O O O O O O O Si O Si Si Si Si O Si O O O O O Si Si O O O O O O Si O Hf O Hf O O O O O O O O O Hf O Hf Hf O O O O O O Hf Hf O Hf Hf O O O O O O Hf Hf O Hf Hf Hf O O Hf O Hf O O Hf O Hf O O Hf Hf O Hf O O O O O O Hf O O O O Hf O Hf O O Te O O O Te O O La O Te Te La O O Te O O Te O O O O O", "tags": "01100001000110100010110101011010010101101011100000010111000111101101010122212111112121121221121211112112222111212221222222221211222111221122111111111111111111111111111", "positions_angstrom": [[4.136, 7.156, 6.348], [7.347, 2.264, 12.764], [7.761, 2.916, 11.34], [8.192, 3.64, 8.666], [0.783, 10.255, 6.0], [3.46, 0.611, 9.032], [5.888, 6.121, 8.566], [3.892, 6.599, 11.638], [10.328, 5.417, 7.944], [1.398, 2.364, 6.493], [1.23, 7.497, 5.919], [-0.186, 5.869, 15.741], [7.68, 7.425, 11.544], [1.045, 3.868, 6.069], [2.532, 2.885, 10.002], [9.166, 0.664, 8.865], [3.33, 0.616, 7.424], [4.938, 7.411, 8.963], [1.176, 4.804, 12.018], [4.761, 0.127, 6.885], [1.641, 2.753, 15.5], [2.19, 5.793, 18.998], [5.347, 4.935, 7.544], [3.455, 0.92, 11.553], [4.253, 4.158, 8.453], [2.729, 5.011, 14.259], [7.31, 9.97, 7.1], [1.271, 6.389, 9.892], [8.963, 6.836, 10.846], [4.71, 5.647, 6.228], [8.68, 3.668, 10.211], [0.608, 2.029, 7.874], [0.932, 1.259, 5.364], [1.065, 0.733, 10.155], [3.703, 7.352, 7.906], [3.628, 5.207, 10.829], [5.804, 9.42, 7.169], [4.93, 3.015, 10.842], [8.257, 8.047, 15.771], [8.168, 1.87, 6.719], [10.462, 1.558, 9.278], [9.794, 10.191, 6.596], [0.555, 0.456, 13.886], [5.925, 1.484, 12.638], [2.425, 7.148, 12.099], [0.265, 6.257, 5.475], [1.03, 7.616, 7.548], [5.348, 8.243, 6.101], [2.071, 10.156, 7.018], [5.714, 8.797, 8.672], [7.937, 3.423, 7.092], [10.055, 2.815, 10.206], [8.584, 0.428, 7.343], [2.603, 1.259, 10.22], [3.831, 3.869, 9.988], [1.158, 6.335, 11.517], [6.418, 3.913, 6.916], [10.377, 4.962, 6.382], [2.784, 7.264, 5.491], [4.508, 7.552, 10.49], [10.238, 7.053, 11.879], [8.808, 5.194, 10.718], [10.174, 4.707, 16.892], [0.256, 6.779, 8.713], [4.495, 2.069, 12.102], [0.773, 7.061, 16.26], [2.973, 2.084, 6.795], [9.432, 7.434, 9.393], [0.846, 8.879, 5.148], [8.945, 6.628, 15.241], [8.918, 4.305, 6.137], [6.473, 3.604, 15.34], [2.896, 0.518, 24.643], [9.516, 7.515, 23.179], [5.382, 2.266, 22.879], [5.946, 5.639, 20.749], [5.38, 5.765, 22.886], [4.665, 7.489, 21.131], [4.864, 9.121, 19.226], [4.756, 5.743, 19.14], [4.723, 2.368, 19.199], [2.008, 0.736, 20.541], [0.131, 9.264, 22.887], [2.33, 9.265, 19.16], [0.128, 5.766, 22.893], [0.86, 9.342, 20.69], [7.504, 4.254, 16.403], [1.603, 2.266, 24.271], [3.616, 0.576, 19.28], [8.144, 4.014, 24.648], [8.105, 2.271, 22.684], [7.202, 3.524, 13.832], [9.818, 7.758, 21.103], [2.858, 2.273, 22.687], [5.697, 2.31, 15.741], [9.516, 4.016, 23.176], [0.565, 2.272, 20.69], [1.201, 10.497, 16.677], [0.77, 5.619, 20.533], [3.398, 4.024, 19.021], [5.381, 9.265, 22.884], [-0.477, 0.472, 21.076], [-0.455, 4.006, 21.161], [2.856, 9.264, 22.691], [2.894, 4.015, 24.646], [8.102, 5.765, 22.691], [1.602, 5.764, 24.276], [8.851, 7.604, 19.333], [4.017, 10.575, 17.355], [6.047, 9.062, 20.752], [1.602, 9.264, 24.274], [6.074, 2.457, 20.646], [8.145, 0.518, 24.638], [8.143, 7.515, 24.649], [6.851, 9.264, 24.272], [9.83, 5.922, 19.204], [9.519, 0.516, 23.171], [5.703, 4.014, 24.697], [2.853, 5.765, 22.689], [6.853, 2.266, 24.268], [2.893, 7.515, 24.644], [4.269, 0.516, 23.173], [5.706, 0.517, 24.697], [0.453, 4.014, 24.703], [3.385, 7.404, 19.438], [6.851, 5.764, 24.274], [4.46, 9.627, 15.051], [0.804, 1.884, 17.037], [0.456, 0.516, 24.697], [0.453, 7.518, 24.707], [5.703, 7.516, 24.7], [-0.114, 2.511, 18.821], [7.693, 9.586, 19.647], [-0.064, 8.891, 18.855], [4.265, 4.015, 23.172], [8.105, 9.262, 22.689], [7.089, 4.12, 20.37], [3.559, 4.383, 16.929], [0.131, 2.267, 22.884], [4.266, 7.513, 23.173], [3.71, 2.733, 13.334], [1.351, 8.686, 17.365], [7.373, 1.7, 19.184], [2.48, 2.142, 18.183], [1.393, 3.745, 13.655], [8.311, 8.017, 17.376], [9.126, 9.362, 15.218], [0.147, 5.006, 14.405], [3.827, 5.668, 15.633], [8.441, 1.24, 13.391], [1.933, 3.798, 20.388], [6.986, 6.316, 13.387], [5.494, 4.925, 15.047], [8.089, 0.272, 18.192], [9.536, 10.133, 13.454], [3.717, 1.352, 15.301], [6.666, 10.422, 17.043], [5.066, 0.486, 20.988], [8.8, 3.696, 17.783], [4.849, 6.464, 12.892], [3.23, 7.856, 17.334], [5.073, 9.086, 16.713], [4.611, 4.001, 21.082], [1.822, 7.464, 20.811], [7.081, 7.256, 20.296], [6.831, 7.962, 15.056], [9.22, 2.208, 16.665]]}, "run_times": ["melt and quench of 2 cells with the learned potential PET-MAD, 64 runs (167 atoms): 2,096 to 5,328 s each on 4 vCPUs (AMD EPYC, Intel Xeon).", "r²SCAN relaxation, 128 runs (167 atoms): 142 to 1,165 s each on 16 vCPUs (AMD EPYC, Intel Xeon).", "HSE06 single point, 4 runs (167 atoms): 651 to 1,505 s each on 16 vCPUs (AMD EPYC, Intel Xeon)."]}